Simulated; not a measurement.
{"formula": "RbNa5Te3", "space_group": "Cmcm", "property": "electric field gradients and quadrupole couplings", "method": {"name": "r²SCAN+rVV10", "program": "dft", "known_error": "In our tests on 74 crystals, 83 quadrupole couplings of various elements lay typically 10% from the measured ones, and within 25% four times in five, though small ones can be far off."}, "notes": ["The gradients are for atoms at rest. Vzz is the tensor's principal value of largest size. A coupling is the size of eQVzz/h, for the isotope's tabulated quadrupole moment Q (Stone, IAEA, INDC(NDS)-0833, 2021). A site's number counts its element's sites in the structure's order.", "Spin–orbit coupling is left out, which can move the gradients at and beside Te. In our tests it moved some heavy elements' by next to nothing, and Bi's in Bi₂Se₃ by over half.", "The remaining notes are on the crystal's structure and ground state.", "The gap in r²SCAN+rVV10 is typically 20 to 30% too narrow, by our tests.", "With spin–orbit coupling a gap in r²SCAN+rVV10 is usually too narrow, so it needn't be nearer the real one than the gap without."], "caution": "Some of these results are doubtful; see the notes after them.", "values": {"sites": {"Rb": {"Vzz_1e21_V_per_m2": 3.81, "asymmetry": 0.27, "isotope": "87Rb", "quadrupole_coupling_size_MHz": 12.3, "highest_NQR_line_MHz": 6.22}, "Na1": {"Vzz_1e21_V_per_m2": 1.04, "asymmetry": 0.04, "Vzz_axis": "at 50° to its shortest bond (to Na)", "isotope": "23Na", "quadrupole_coupling_size_MHz": 2.61, "highest_NQR_line_MHz": 1.31}, "Na2": {"Vzz_1e21_V_per_m2": -0.52, "asymmetry": 0.06, "Vzz_axis": "at 14° to its shortest bond (to Te)", "isotope": "23Na", "quadrupole_coupling_size_MHz": 1.31, "highest_NQR_line_MHz": 0.657}, "Na3": {"Vzz_1e21_V_per_m2": 0.23, "asymmetry": 0.47, "Vzz_axis": "at 89° to its shortest bond (to Te)", "isotope": "23Na", "quadrupole_coupling_size_MHz": 0.575, "highest_NQR_line_MHz": 0.298}, "Te1": {"Vzz_1e21_V_per_m2": 5.02, "asymmetry": 0.76}, "Te2": {"Vzz_1e21_V_per_m2": 2.63, "asymmetry": 0.96}}}, "structure": {"cell": {"a": 5.002, "b": 16.757, "c": 14.173}, "sites": [["Rb", "4c", 0, 0.1505, 0.25], ["Na", "4a", 0, 0, 0], ["Na", "8f", 0, 0.1929, 0.5653], ["Na", "8f", 0, 0.4559, 0.1391], ["Te", "4c", 0, 0.9128, 0.25], ["Te", "8f", 0, 0.3744, 0.5531]], "relaxed_in": "r²SCAN+rVV10", "starting_structure": "a calculated one from the Alexandria database"}, "ground_state": {"method": "r²SCAN+rVV10", "program": "dft", "energy_above_hull_meV_per_atom": 38, "magnetic_order": "none"}, "notes_on_the_results": {"notes": ["Where the asymmetry is near 1, Vzz's sign and axis say little."]}, "run_times": {"this_property": ["r²SCAN+rVV10 single point with electric field gradients (18 atoms, 80 k-points): 14 s on 16 vCPUs (Intel Xeon)."]}}